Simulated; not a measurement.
{"formula": "Ca3GaSb3", "space_group": "Pnma", "property": "Mössbauer parameters", "of": {"nucleus": "121Sb"}, "method": {"name": "r²SCAN+rVV10", "program": "dft", "known_error": "In our tests its isomer shifts missed 16 measured ones by 0.5 mm/s on average, and its quadrupole couplings missed 83 measured ones of various elements, three of them Sb's, by 10% in the median."}, "notes": ["The parameters are for atoms at rest. Velocities are for the γ ray of 37.13 keV. The coupling is eQVzz, for the ground level's tabulated quadrupole moment Q of −543 mb (Stone, IAEA, INDC(NDS)-0833, 2021). A site's number counts its element's sites in the structure's order.", "The isomer shift is against InSb, from the density at the nucleus by a straight line that is fitted to the measured shifts of 16 sites. In our tests that line put InSb itself at +0.47 mm/s, and not at zero. How well it ranks similar crystals hasn't been tested.", "Spin–orbit coupling is left out, which can move the gradients at and beside Sb. In our tests it moved some heavy elements' by next to nothing, and Bi's in Bi₂Se₃ by over half.", "The remaining notes are on the crystal's structure and ground state.", "The ground state's band edges weren't searched for again with spin–orbit coupling, so its gap with that may be too wide. The ground state's two gaps alone don't show whether spin–orbit coupling has inverted the bands."], "caution": "The crystal's structure or ground state is in some doubt; see the notes after the results.", "structure": {"cell": {"a": 12.807, "b": 4.47, "c": 14.249}, "sites": [["Ca", "4c", 0.0574, 0.25, 0.1121], ["Ca", "4c", 0.2738, 0.25, 0.2763], ["Ca", "4c", 0.3511, 0.25, 0.9942], ["Ga", "4c", 0.0699, 0.25, 0.7038], ["Sb", "4c", 0.0401, 0.25, 0.3492], ["Sb", "4c", 0.1161, 0.25, 0.8913], ["Sb", "4c", 0.2574, 0.25, 0.616]], "relaxed_in": "r²SCAN+rVV10", "starting_structure": "a guess, made by putting other elements into another crystal's structure, and relaxing or resizing it with learned potentials"}, "values": {"sites": {"Sb1": {"isomer_shift_mm_per_s": 0.94, "quadrupole_coupling_mm_per_s": 10.72, "Vzz_1e21_V_per_m2": -24.5, "asymmetry": 0.64, "Vzz_axis": "at 87° to its shortest bond (to Ga)"}, "Sb2": {"isomer_shift_mm_per_s": 0.94, "quadrupole_coupling_mm_per_s": -13.16, "Vzz_1e21_V_per_m2": 30.0, "asymmetry": 0.29, "Vzz_axis": "towards a neighbouring Ga"}, "Sb3": {"isomer_shift_mm_per_s": 0.93, "quadrupole_coupling_mm_per_s": -12.1, "Vzz_1e21_V_per_m2": 27.6, "asymmetry": 0.06, "Vzz_axis": "towards a neighbouring Ga"}}, "mean_isomer_shift_mm_per_s": 0.94}, "ground_state": {"method": "r²SCAN+rVV10", "program": "dft", "energy_above_hull_meV_per_atom": 2, "magnetic_order": "none"}, "notes_on_the_results": {"notes": ["By Löwdin's projections, Sb1's valence shell holds 1.52 s and 3.90 p electrons, of which the p orbital along the axis of Vzz holds 1.51 electrons, and the two across it 1.20 each on average; Sb2's valence shell holds 1.56 s and 4.04 p electrons, of which the p orbital along the axis of Vzz holds 1.11 electrons, and the two across it 1.47 each on average; Sb3's valence shell holds 1.56 s and 4.02 p electrons, of which the p orbital along the axis of Vzz holds 1.11 electrons, and the two across it 1.46 each on average. These counts move charge from anions to cations, so they compare only between sites with like neighbours, and to about 0.03 electron. In our tests such counts followed large changes of a gradient, but not always those of about 10%. In a few test crystals an s electron was worth about −19 mm/s of shift, and a p electron +1.", "The remaining notes are on the crystal's structure and ground state.", "The ground state's bands, in r²SCAN+rVV10, touch or overlap only slightly, and that functional can close a real gap."]}, "run_times": {"this_property": ["r²SCAN+rVV10 single point with electric field gradients, 2 runs (28 atoms): 34 s (84 k-points) and 37 s (144 k-points) on 16 vCPUs (AMD EPYC).", "r²SCAN+rVV10 single point (28 atoms, 126 k-points): 60 s on 16 vCPUs (AMD EPYC).", "Together these used 35 vCPU-minutes."]}}